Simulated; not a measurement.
{"formula": "RbTlGa2F8", "space_group": "I-4", "property": "refractive index and optical absorption", "method": {"name": "r²SCAN by independent particles, moved to HSE06's gap, without excitons, local fields, phonons or spin–orbit coupling", "program": "dft", "known_error": "In our tests on 54 crystals with direct gaps over 1.2 eV, it missed the refractive index measured below the gap by 3% on average, while Abbe numbers were about a quarter too high, and absorption near the edge was often only half the measured."}, "notes": ["The onsets rest on HSE06's gap, which is too narrow in such halides, and leave out excitons, which lower a real edge and so take back part of that error. In our tests on five, that gap lay from 1.5 eV under the measured edge of absorption to 0.3 above it.", "In our tests on five halides of Tl or Pb, HSE06's gap with the coupling was 0.4 to 1.0 eV narrower than the measured one.", "Coordinates of k are in the reciprocal axes of the conventional cell.", "The remaining notes are on the crystal's structure and ground state.", "Without spin–orbit coupling, the gap in r²SCAN of a halide of Tl or Pb is typically about 10% too narrow.", "With spin–orbit coupling a gap in r²SCAN is usually too narrow, so it needn't be nearer the real one than the gap without."], "caution": "Some of these results are doubtful; see the notes after them.", "structure": {"cell": {"a": 5.837, "c": 12.273}, "sites": [["Rb", "2a", 0, 0, 0], ["Tl", "2c", 0, 0.5, 0.25], ["Ga", "2b", 0, 0, 0.5], ["Ga", "2d", 0, 0.5, 0.75], ["F", "8g", 0.1442, 0.2095, 0.4194], ["F", "8g", 0.145, 0.7078, 0.8312]], "relaxed_in": "r²SCAN", "starting_structure": "a calculated one from the Alexandria database"}, "values": {"refractive_index_at_long_wavelengths": 1.51, "electronic_permittivity": 2.27, "refractive_index_at_589_nm": 1.52, "birefringence_at_long_wavelengths": 0.004, "birefringence_at_589_nm": 0.004, "abbe_number": 48, "onset_of_direct_absorption_at_1_per_μm_eV": 6.32, "onset_above_band_gap_eV": 0.1, "onset_of_direct_absorption_at_10_per_μm_eV": 6.33, "direct_absorption_at_589_nm_per_μm": 0, "efficiency_of_an_ideal_solar_cell_0.5_μm_thick_by_direct_absorption_percent": 0.0}, "ground_state": {"method": "r²SCAN", "program": "dft", "energy_above_hull_meV_per_atom": 74, "magnetic_order": "none"}, "notes_on_the_results": {"notes": ["Every transition is moved up by 0.80 eV, which makes the least direct gap 6.32 eV, as in HSE06. The band gap in HSE06 is 6.22 eV, and without phonons nothing is absorbed between the two.", "The transition across r²SCAN's least direct gap, at the zone-boundary point k = (0, 0, 1), is allowed: its Kane energy 2|p|²/m is 2.70 eV, as a mean over polarisations (0.00 across c and 8.1 along c).", "Up to 13 eV, the mean ε₂, smoothed by 0.1 eV, has peaks of 2.5 at 6.6 eV, 0.81 at 7.5 eV, 3.3 at 8.3 eV and 1.2 at 10.2 eV.", "Spin–orbit coupling, which is left out, narrows the least direct gap by 0.13 eV, and may move the onsets by as much."]}, "run_times": {"this_property": ["HSE06 single point with band energies (12 atoms, 32 k-points, bands at 5 k-points): 27 s on 16 vCPUs (Intel Xeon).", "r²SCAN single point with independent-particle optics (12 atoms, 75 k-points, 98 bands, k·p interpolation between the k-points): 38 s on 4 vCPUs (Intel Xeon).", "r²SCAN single point with independent-particle optics (12 atoms, 75 k-points, 1 k-point for the optics, 29 empty bands): 17 s on 4 vCPUs (Intel Xeon).", "Together these used 11 vCPU-minutes."]}}